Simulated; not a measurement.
{"property": "how strain changes a point defect's energies", "host": "fcc Pt", "formula": "Pt", "defect": "Mn on a site of Pt", "symbol": "Mn_Pt", "method": "Plane-wave PAW DFT, in a supercell of 108 sites with 6×6×6 k-points, Methfessel–Paxton smearing of 0.2 eV and the defect's own symmetry, at 0 K and without vibrations, dispersion or spin–orbit coupling. It started on that site and was rattled and relaxed, and no other site was searched. PBEsol relaxed the atoms to 0.005 eV/Å without strain, and to 0.01 at each strain of the series. r²SCAN and RPBE each moved the atoms again, without strain. Each method has its own lattice and elastic constants, and its cutoff's middle is 390 eV in PBEsol, 570 eV in r²SCAN and 390 eV in RPBE. Each relaxed cell was searched for lower electronic states of that symmetry. A strained one starts from the unstrained structure and magnetic order, so another form may come lower under strain. Dipoles come from the stress less the perfect supercell's, averaged over the defect's own symmetry.", "known_error": "On about 4×4×4 k-points the main method (PBEsol, or RPBE in Fe, Co and Ni) missed 63 measured volumes of solutes and vacancies in elemental metals by just over 25% of their mean size on average, with every clear sign right, which narrowly fails a mark that was set beforehand. It was worst in iron and for both vacancies that were checked, whose contractions came out about twice the measured ones. No compound was checked. The series' departures from straight lines depend on the k-mesh, and are unsure.", "definitions": "Strain and stress are positive in tension. The conventional cell's a lies along x and its b in the plane of x and y, and tensors are listed as xx, yy, zz, yz, xz and xy. The elastic dipole is minus the formation energy's slope in the strain, with the atoms' chemical potentials fixed. The relaxation volume is that energy's slope in the pressure, where 1 Å³ is 6.24 meV/GPa. It's the crystal's change of volume at a fixed number of sites. An atom's listed neighbours are only its nearest, and may leave out bonds that are over about a tenth longer. Under biaxial strain the crystal is a film on the named plane with a free face, and under uniaxial stress a bar along the named direction with free sides, both by linear elasticity.", "notes": ["r²SCAN has no value for the defect, since the perfect supercell fell into another electronic state."], "host_crystal": {"space_group": "Fm-3m", "a_b_c_Å": {"PBEsol": [3.918, 3.918, 3.918], "r²SCAN": [3.94, 3.94, 3.94], "RPBE": [3.992, 3.992, 3.992]}, "volume_per_atom_Å3": {"PBEsol": 15.03, "r²SCAN": 15.29, "RPBE": 15.91}, "bulk_modulus_GPa": {"PBEsol": 288, "r²SCAN": 272, "RPBE": 231}, "elastic_constants_in_PBEsol_GPa": {"C11": 359, "C12": 253, "C44": 76}}, "structure_in_PBEsol": {"point_group_within_0.04_Å": "m-3m", "in_words": "One Mn has 12 Pt at 2.74 Å, and lies on a site of Pt, which in the perfect crystal has 12 neighbours at a mean 2.77 Å. The largest moments, in μB, are 3.56 on Mn.", "nearest_atoms_Å": ["Mn 0.00 0.00 0.00", "Pt 1.93 1.93 0.00", "Pt 1.93 0.00 1.93", "Pt 1.93 0.00 -1.93", "Pt -1.93 1.93 0.00", "Pt -1.93 -1.93 0.00", "Pt 0.00 -1.93 -1.93", "Pt -1.93 0.00 1.93", "Pt 0.00 1.93 1.93", "Pt 0.00 -1.93 1.93", "Pt 1.93 -1.93 0.00", "Pt -1.93 0.00 -1.93", "Pt 0.00 1.93 -1.93"]}, "change_in_the_cell's_moment_μB": {"PBEsol": 4.3, "RPBE": 5.0}, "guest's_moment_μB": {"PBEsol": 3.6, "RPBE": 3.8}, "Bader_charges_and_volumes_in_PBEsol": "Mn +0.99 e and 9.6 Å³", "elastic_dipole_eV": {"PBEsol": [-3.4, -3.4, -3.4, 0.0, 0.0, 0.0], "RPBE": [-2.1, -2.1, -2.1, 0.0, 0.0, 0.0]}, "relaxation_volume_Å3": {"PBEsol": -1.9, "RPBE": -1.4}, "slopes_of_the_formation_energy": {"meV_per_%_of_biaxial_strain": {"(1 1 1)": {"PBEsol": 27, "RPBE": 15}}, "meV_per_%_of_strain_under_uniaxial_stress": {"[1 0 0]": {"PBEsol": 6, "RPBE": 4}}}, "agreement_of_the_methods": "Each of the defect's volumes and slopes has 2 methods. Of the 2 that aren't close to zero, they agree on every sign, and their range is a median 33% of the largest size.", "series_in_PBEsol": {"hydrostatic_pressure": {"volume_change_%": [-1.5, 0.0, 1.5], "pressure_GPa": [4.5, 0.0, -4.13], "defect": {"change_in_formation_energy_meV": [-55, 0, 47], "mean_distance_from_Mn_to_its_12_nearest_Pt_Å": [2.722, 2.736, 2.75]}}, "biaxial_strain_on_(1 1 1)": {"strain_%": [-2.0, -1.0, 0.0, 1.0, 2.0], "stress_GPa": [-8.05, -3.65, 0.0, 3.17, 6.1], "volume_change_per_unit_strain": 0.78, "defect": {"change_in_formation_energy_meV": [-43, -23, 0, 30, 68], "mean_distance_from_Mn_to_its_12_nearest_Pt_Å": [2.72, 2.728, 2.736, 2.743, 2.751]}}, "uniaxial_stress_along_[1 0 0]": {"strain_%": [-1.0, 0.0, 1.0], "stress_GPa": [-1.44, 0.0, 1.56], "volume_change_per_unit_strain": 0.17, "defect": {"change_in_formation_energy_meV": [-6, 0, 6], "mean_distance_from_Mn_to_its_12_nearest_Pt_Å": [2.734, 2.736, 2.737]}}}, "run_times": ["PBEsol relaxation, in the DFT code (108 atoms): 64 s on 32 vCPUs (AMD EPYC).", "PBEsol relaxation and search for lower states of the perfect supercell, in the DFT code (108 atoms): 134 s on 32 vCPUs (AMD EPYC).", "PBEsol relaxation and search for lower states, in the DFT code (108 atoms): 162 s on 32 vCPUs (Intel Xeon).", "PBEsol relaxations and searches for lower states under strain of the perfect supercell, in the DFT code, 3 runs (108 atoms): 250 to 913 s each on 32 vCPUs (AMD EPYC).", "PBEsol relaxations and searches for lower states under strain, in the DFT code, 3 runs (108 atoms): 603 to 3,864 s each on 32 vCPUs (AMD EPYC, Intel Xeon).", "r²SCAN relaxation and search for lower states of the perfect supercell, in the DFT code (108 atoms): 487 s on 32 vCPUs (Intel Xeon).", "r²SCAN relaxation and search for lower states, in the DFT code (108 atoms): 306 s on 32 vCPUs (Intel Xeon).", "RPBE relaxation and search for lower states of the perfect supercell, in the DFT code (108 atoms): 155 s on 32 vCPUs (AMD EPYC).", "RPBE relaxation and search for lower states, in the DFT code (108 atoms): 511 s on 32 vCPUs (Intel Xeon)."]}